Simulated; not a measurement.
{"formula": "KTlF2", "space_group": "P2_1/m", "property": "orbital make-up of the electronic states", "method": {"name": "r²SCAN, with Löwdin's projections of the states", "program": "our DFT code", "known_error": "In our tests on 61 crystals, our DFT code and VASP agreed within 0.05 eV on a centre and 1 point on a share nine times in ten, but another choice of orbitals often changes a share by 10 to 60% of itself, and typically moves a centre by 0.1 eV, or by 0.3 for an early metal's d and 0.7 for a metal's p."}, "notes": ["Our DFT code projects the states on free atoms' orbitals, made orthogonal by Löwdin's method, and our own script averages over energy, so counts and shares are approximate.", "A shell's centre is the mean energy of the middle 80% of its filled states, over all its element's atoms, and its marks are the means around their 10% and 90% points. Its count includes its share of the bonds, so a formally empty shell has one too.", "What a shell has below the lowest energy that is counted, as in the 2s bands of N, O and F, is left out, so its count can be short.", "Energies are from the valence-band top, and states are counted down to −12 eV, or −17 for K 3p and Tl 6s. A shell may have gaps between its marks, so its centre is a mean and needn't be a level. Weight in a distant band can pull a mark far out, and the centre too.", "The shares of the highest filled and the lowest empty state are means over any states that are degenerate with them. Those within 0.3 eV can differ, since a flatter band nearby can outweigh that state.", "The rest of the states lies in shells that aren't named, such as most elements' outer s, or in no orbital, as between the atoms. Most metals' empty p shells aren't projected on, so their neighbours' counts and shares take in part of that weight.", "These states are calculated without spin–orbit coupling, which would split Tl 6p.", "The remaining notes are on the crystal's structure and ground state.", "Without spin–orbit coupling, the gap in r²SCAN of a halide of Tl or Pb is typically about 10% too narrow.", "With spin–orbit coupling a gap in r²SCAN is usually too narrow, so it needn't be nearer the real one than the gap without."], "structure": {"cell": {"a": 5.41, "b": 5.314, "c": 5.63, "beta": 91.09}, "sites": [["K", "2e", 0.0015, 0.25, 0.2617], ["Tl", "2e", 0.5088, 0.25, 0.7729], ["F", "2e", 0.0337, 0.25, 0.747], ["F", "2e", 0.5028, 0.25, 0.3392]], "relaxed_in": "r²SCAN", "starting_structure": "a calculated one from the Open Quantum Materials Database"}, "values": {"filled_shells": {"K 3p": {"electrons_per_atom": 6.0, "centre_eV": -12.16, "lower_mark_eV": -12.3, "upper_mark_eV": -12.1}, "Tl 6s": {"electrons_per_atom": 1.7, "centre_eV": -3.02, "lower_mark_eV": -5.2, "upper_mark_eV": -0.4}, "Tl 6p": {"electrons_per_atom": 0.6, "centre_eV": -2.93, "lower_mark_eV": -4.6, "upper_mark_eV": -0.9}, "F 2p": {"electrons_per_atom": 5.7, "centre_eV": -2.82, "lower_mark_eV": -3.9, "upper_mark_eV": -2.0}}, "shares_within_0.3_eV_of_the_valence_band_top_percent": {"Tl 6s": 51, "F 2p": 45, "Tl 6p": 3, "the rest": 1}, "shares_within_0.3_eV_of_the_conduction_band_bottom_percent": {"Tl 6p": 81, "F 2p": 4, "Tl 6s": 1, "the rest": 13}, "shares_of_the_highest_filled_state_percent": {"Tl 6s": 50, "F 2p": 47, "Tl 6p": 2, "the rest": 1}, "shares_of_the_lowest_empty_state_percent": {"Tl 6p": 80, "F 2p": 5, "the rest": 15}}, "ground_state": {"method": "r²SCAN", "program": "our DFT code", "energy_above_hull_meV_per_atom": 24, "magnetic_order": "none"}, "notes_on_the_results": {"notes": ["The highest energy at which K 3p holds most of the states is −12.01 eV, and the next band begins 2.10 eV above that."]}, "run_times": {"this_property": ["Our DFT code, r²SCAN single point with density of states (8 atoms, 5×5×5 k-mesh, 1,100-point k-mesh for the density of states): 11 s on 16 vCPUs (AMD EPYC)."]}}